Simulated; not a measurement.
{"formula": "Ta6VW", "space_group": "I4/mmm", "property": "plasma frequency and Fermi velocity", "method": {"name": "r²SCAN", "program": "The DFT code and BoltzTraP2 26.3.1", "known_error": "In our tests on 28 metals, its plasma frequencies missed the measured ones by 13% in the median and were mostly too high, most of all in the magnets Fe and FeSn, at 1.7 and 2.6 times the measured."}, "notes": ["BoltzTraP2 interpolated the bands from 14105 irreducible k-points. The sums over the Fermi surface are at 300 K, without spin–orbit coupling. The plasma frequency is Drude's, unscreened. All electrons are taken to have one mean free path λ, which isn't calculated. Correlations that make electrons heavier are left out.", "These are the figures of the magnetic order that is given, and can change much with that order.", "The remaining notes are on the crystal's structure and ground state.", "r²SCAN can give a metal moments that are too large, or that the real one lacks, and can choose the wrong order."], "values": {"plasma_frequency_eV": 4.84, "rms_fermi_velocity_1e5_m_per_s": 4.1, "resistivity_times_mean_free_path_1e-16_ohm_m2": 9.59, "lowest_plasma_frequency_eV": 4.7, "highest_plasma_frequency_eV": 5.11, "resistivity_times_mean_free_path_along_best_axis_1e-16_ohm_m2": 9.2, "resistivity_times_mean_free_path_along_worst_axis_1e-16_ohm_m2": 9.8}, "structure": {"cell": {"a": 4.587, "c": 13.167}, "sites": [["Ta", "4e", 0, 0, 0.2497], ["Ta", "8g", 0, 0.5, 0.1203], ["V", "2a", 0, 0, 0], ["W", "2b", 0, 0, 0.5]], "relaxed_in": "r²SCAN", "starting_structure": "a calculated one from the Alexandria database"}, "ground_state": {"method": "r²SCAN", "program": "dft", "energy_above_hull_meV_per_atom": 37, "magnetic_order": "antiferromagnetic"}, "notes_on_the_results": {"notes": ["The plasma frequency is 4.70 eV in the ab plane and 5.11 along c, with a root mean square of 4.84. On their own k-mesh, these sums have 0.92 states per eV and atom at the Fermi level.", "The resistivity times λ is 9.80 × 10⁻¹⁶ Ω m² in the ab plane and 9.20 along c, with a harmonic mean of 9.59."]}, "run_times": {"this_property": ["r²SCAN single point with band energies, 54 runs (16 atoms, 392 k-points, spin-polarised): from 63 s (bands at 86 k-points) to 2.4 min (bands at 320 k-points) on 16 vCPUs (AMD EPYC), summing to 83 min.", "BoltzTraP2, band interpolation and Boltzmann transport, 4 runs (16 atoms, 28 bands): from 10 s (573 irreducible k-points) to 27 s (1,598 irreducible k-points) on 4 vCPUs (AMD EPYC), summing to 60 s.", "BoltzTraP2, band interpolation and Boltzmann transport, 2 runs (16 atoms, 28 bands): 78 s (4,606 irreducible k-points) and 12 min (14,105 irreducible k-points) on 32 vCPUs.", "Together these used 29 vCPU-hours."]}}